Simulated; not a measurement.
{"formula": "C4H3KN2O2S", "space_group": "P2/c", "property": "Bader charges", "method": {"name": "r²SCAN+rVV10, with Bader's analysis of the density", "program": "our DFT code", "known_error": "In our tests on over 100 crystals, our DFT code's and VASP's mean charges of an element differed by 0.01 e in the median, and by about 0.3 e at most, in perchlorates, where our DFT code's match a calculation with all the electrons."}, "notes": ["Sites are numbered by element in the order of the structure's list, and are given only where an element's atoms differ by 0.05 e or more.", "A Bader charge is not an oxidation state: in a salt it's usually smaller, and in an alloy it also counts how the atoms share the space.", "Our own script averages the atoms' charges, and gives any maximum of the density on a bond between two like atoms of a non-metal or metalloid to those atoms.", "The remaining notes are on the crystal's structure and ground state.", "The gap in r²SCAN+rVV10 is typically 20 to 30% too narrow, by our tests."], "structure": {"cell": {"a": 11.184, "b": 3.77, "c": 14.458, "beta": 97.35}, "sites": [["K", "2e", 0, 0.0691, 0.25], ["K", "2f", 0.5, 0.6206, 0.25], ["C", "4g", 0.1452, 0.4379, 0.4237], ["C", "4g", 0.247, 0.3962, 0.3778], ["C", "4g", 0.2504, 0.1456, 0.5599], ["C", "4g", 0.3505, 0.2278, 0.4216], ["O", "4g", 0.0473, 0.4202, 0.889], ["O", "4g", 0.4462, 0.1712, 0.3863], ["N", "4g", 0.1521, 0.3049, 0.5143], ["N", "4g", 0.3468, 0.1139, 0.513], ["H", "4g", 0.0783, 0.3427, 0.5496], ["H", "4g", 0.2457, 0.5027, 0.3082], ["H", "4g", 0.4232, -0.0058, 0.5475], ["S", "4g", 0.2541, -0.0117, 0.6693]], "relaxed_in": "r²SCAN+rVV10", "starting_structure": "a measured one from the Crystallography Open Database"}, "values": {"mean_charges_e": {"K": 0.87, "C": 0.83, "O": -1.29, "N": -1.34, "H": 0.38, "S": -0.09}, "charges_of_unlike_sites_e": {"C1": 1.28, "C2": -0.04, "C3": 0.8, "C4": 1.3, "H1": 0.53, "H2": 0.08, "H3": 0.53}, "mean_basin_volumes_Å3": {"K": 20.1, "C": 7.5, "O": 17.3, "N": 13.6, "H": 3.4, "S": 29.4}}, "ground_state": {"method": "r²SCAN+rVV10", "program": "our DFT code", "energy_above_hull_meV_per_atom": 85, "magnetic_order": "none"}, "run_times": {"this_property": ["Our DFT code, r²SCAN+rVV10 single point with Bader charges (52 atoms, 72 k-points): 31 s on 16 vCPUs (AMD EPYC)."]}}